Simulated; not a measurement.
{"molecule": "BMe3(PMe3)", "what": "How trimethyl(trimethylphosphine)boron ionises, takes up an electron and breaks into ions, in the gas", "formula": "C6H18BP", "ligands": {"Me": "methyl", "PMe3": "trimethylphosphine"}, "about": "Each species is calculated as one molecule in vacuum, in its lowest form found. Molecules are chosen to fill series, and some have never been made.", "series": ["The ions of MMe3(PMe3), in the gas", "The ions of B(PMe3)X3, in the gas", "The ions of BMe3L (L neutral), in the gas", "Ions by the loss of Me from MMe3(PMe3), in the gas", "Ions by the loss of X from B(PMe3)X3, in the gas", "Ions by the loss of Me from BMe3L (L neutral), in the gas", "Ions by the loss of PMe3 from MMe3(PMe3), in the gas", "Ions by the loss of PMe3 from B(PMe3)X3, in the gas", "Ions by the loss of L from BMe3L (L neutral), in the gas"], "method": {"program": "PySCF 2.15.1, with density fitting. Our own code converges most of its orbitals, by direct minimisation, moves the atoms, and does some of its sums in a faster order.", "structures": "Relaxed in ωB97X-D3(BJ) and def2-TZVP (def2-SVP on C and H past 12 atoms), with core potentials beyond Kr, and with diffuse s and p functions for an anion. Differences of its forces gave the harmonic vibrations. Hirshfeld's charges and spins rest on spherical, spin-restricted Hartree–Fock atoms in their ground configurations, with fractional fillings.", "search": "A neutral's shapes, conformers and spins were searched with the learned potential OrbMol-v2, and then with DFT. Each ion was relaxed in its likely spins, first in def2-SVP, from the neutral's structure, from forms that the potential proposed and, with up to 8 atoms, from stretched and bent ones. It's the lowest form that any start reached, even if its bonds changed. Other isomers weren't searched for, and may lie lower.", "energies": "Differences of single points on those structures, with all electrons and scalar relativity (X2C), in x2c-TZVPPall with diffuse s, p and d functions (on H, x2c-TZVPall with a diffuse s). Each electronic state is the lowest found in ωB97X-D3(BJ), and the other methods start from it. Open shells are unrestricted, and so is a singlet where that was found to lower it. The main method is ωB97M-V, whose VV10 term is added after convergence, and B2GP-PLYP is a double hybrid. Each species has the spin that is lowest in ωB97M-V, unless all three other functionals put another lower. PBE0, and r²SCAN more so, tend to spread a hole or an extra electron too widely, which makes such ions too stable. An anion counts only if it holds its electron, in ωB97M-V and at its own structure, since the energy of one that doesn't depends on the basis.", "CCSD(T)": "On BHandHLYP's determinant of the same state, in x2c-QZVPPall with diffuse s to f functions (on H, x2c-TZVPPall with diffuse s and p). The empty orbitals are cut to the natural ones with fillings over about 10⁻⁴, and MP2 adds the rest. The valence is correlated, with the outer core of groups 1 to 12 and the filled d shell of groups 13 and 14. It isn't extrapolated to a complete basis.", "shared_terms": "Every method's value includes the same spin–orbit shift, from two-component X2C with Boettger's screening, in a split-valence basis, with 30% exact and 70% non-collinear Slater exchange, whose spin part is scaled where a transition metal's spin would otherwise change. In tests that scaling itself lowered a state by up to 0.14 eV (2% of an ionisation energy), and which states had it isn't recorded. The shift can also miss much of a degenerate level's lowering, which matters most in small radicals of heavy metals. Adiabatic values and thresholds are for 0 K, with the same unscaled zero-point energies. Vertical ones have none. An affinity is positive where the anion lies below the neutral.", "neutrals_whose_search_was_refined_in_PBE0-D3(BJ)_in_dft": ["BMe3(PMe3)", "CH3", "BMe3", "PMe3"]}, "checks_against_measurements": ["On 58 measured vertical ionisation energies of main-group molecules (all closed-shell, and mostly halides, hydrides and organics), ωB97M-V is off by a mean of 0.14 eV (1.3%), which passes the limit of 3% that was set beforehand, as do its trends. It had no case like this one, so this counts as unchecked.", "On 34 measured adiabatic ionisation energies of main-group molecules (mostly small hydrides, halides and alkyls, and none of Ga, In, Sn or Zn), ωB97M-V is off by a mean of 0.16 eV (1.6%), which passes the limit of 3% that was set beforehand, as do its trends. It had no case like this one, so this counts as unchecked.", "On 16 measured thresholds of dissociative ionisation (of halomethanes, three hydrides and three carbonyls), ωB97M-V is off by a mean of 0.25 eV (2.1%), which passes the limit of 3% that was set beforehand, as do its trends. It had no case like this one, so this counts as unchecked.", "Vertical affinities and the other thresholds have no check of their own."], "check_of_the_search": "120 of these molecules, of up to 25 atoms, were drawn at random and calculated again from other starts, with twice the search. Of 63 main-group ones, 59 kept their ionisation energies and adiabatic affinity within 0.05 eV (about 0.5% of an ionisation energy), and in 1 a value changed by over 0.2 eV or only one search found the ion. Of 57 with a transition metal, 54 kept their ionisation energies and adiabatic affinity within 0.05 eV (about 0.5% of an ionisation energy), and in none a value changed by over 0.2 eV or only one search found the ion.", "check_in_a_second_code": "Psi4 1.11 repeated ωB97M-V's single points for 56 small molecules drawn at random, from its own first guess and with no search for the electronic state. Of 99 adiabatic ionisation energies and affinities, 88 agree within 0.02 eV (about 0.2% of an ionisation energy, or 1% of an affinity), and 9 differ by over 0.1 eV. In 8 of those Psi4's total energies are the higher, as they would be if it stopped in a higher state. The median difference is 0.3 meV. ", "ionisation": {"vertical_ionisation_energy": {"eV": {"ωB97M-V": 8.99, "PBE0-D3(BJ)": 8.75, "r²SCAN-D4": 8.58, "B2GP-PLYP-D3(BJ)": 8.97, "CCSD(T)": 9.15}, "agreement": "They agree on its sign, and span 0.57 eV (6% of ωB97M-V's).", "of_which_eV": {"spin–orbit": 0.0}}, "adiabatic_ionisation_energy": {"eV": {"ωB97M-V": 8.13, "PBE0-D3(BJ)": 7.98, "r²SCAN-D4": 7.85, "B2GP-PLYP-D3(BJ)": 8.06, "CCSD(T)": 8.2}, "agreement": "They agree on its sign, and span 0.35 eV (4% of ωB97M-V's).", "of_which_eV": {"zero-point": -0.07, "spin–orbit": 0.0}}, "the_ion's_relaxation_from_the_neutral's_structure_in_ωB97M-V_eV": -0.78, "the_orbital_that_is_emptied_in_ωB97M-V": {"percent_on": {"P 3p": 30, "C 2p": 29, "H 1s": 17, "B 2p": 15, "P 3s": 6}, "rms_radius_Å": 2.1, "without_that_electron_it_is_a": "doublet"}}, "attachment": {"notes": ["At the neutral's structure, BMe3(PMe3)⁻ isn't bound in these calculations, so no vertical affinity is given.", "No form of BMe3(PMe3)⁻ was found that holds its electron and lies less than 1 eV above BMe3(PMe3), in ωB97X-D3(BJ) and without zero-point energy.", "With its dipole of 4.9 D in ωB97M-V, the neutral may hold an electron very weakly at its own structure, farther out than these bases reach."]}, "breaking": {"a_threshold_is": "The least energy that an electron has to bring, for two parts at rest in their lowest forms. An ion can appear later than that, since no barrier or rate of breaking is calculated, and attachment happens only at the molecule's resonances, which aren't calculated either. A negative threshold means that the step gives out energy. To break a bond into neutrals or an ion pair, an electron usually has to excite the molecule first, which can take several eV more than the energy given. Only the breaks that are listed were calculated, and another, such as one within a ligand or the loss of H2 or HX, may need less.", "breaks": [{"parts": [{"species": "BMe2(PMe3)", "name": "dimethyl(trimethylphosphine)boron", "spins": {"BMe2(PMe3)": "doublet", "BMe2(PMe3)⁺": "singlet", "BMe2(PMe3)⁻": "singlet"}, "in_ωB97M-V_eV": {"adiabatic ionisation energy": 4.7, "adiabatic electron affinity": -0.31}}, {"species": "CH3", "name": "methyl radical", "spins": {"CH3": "doublet", "CH3⁺": "singlet", "CH3⁻": "singlet"}, "in_ωB97M-V_eV": {"adiabatic ionisation energy": 9.74, "adiabatic electron affinity": 0.05}}], "thresholds": [{"bond dissociation energy at 0 K": "BMe3(PMe3) → BMe2(PMe3) + CH3", "eV": {"ωB97M-V": 3.68, "PBE0-D3(BJ)": 3.47, "r²SCAN-D4": 3.23, "B2GP-PLYP-D3(BJ)": 3.55, "CCSD(T)": 3.63}, "agreement": "They agree on its sign, and span 0.45 eV (12% of ωB97M-V's).", "of_which_eV": {"zero-point": -0.25, "spin–orbit": 0.0}}, {"dissociative ionisation": "e⁻ + BMe3(PMe3) → BMe2(PMe3)⁺ + CH3 + 2 e⁻", "eV": {"ωB97M-V": 8.38, "PBE0-D3(BJ)": 8.31, "r²SCAN-D4": 8.14, "B2GP-PLYP-D3(BJ)": 8.26, "CCSD(T)": 8.44}, "agreement": "They agree on its sign, and span 0.30 eV (4% of ωB97M-V's).", "of_which_eV": {"zero-point": -0.23, "spin–orbit": 0.0}, "dissociation_energy_of_BMe3(PMe3)⁺_into_these_in_ωB97M-V_eV": 0.25}, {"dissociative ionisation": "e⁻ + BMe3(PMe3) → BMe2(PMe3) + CH3⁺ + 2 e⁻", "eV": {"ωB97M-V": 13.42, "PBE0-D3(BJ)": 13.47, "r²SCAN-D4": 13.39, "B2GP-PLYP-D3(BJ)": 13.33, "CCSD(T)": 13.44}, "agreement": "They agree on its sign, and span 0.14 eV (1% of ωB97M-V's).", "of_which_eV": {"zero-point": -0.21, "spin–orbit": 0.0}, "dissociation_energy_of_BMe3(PMe3)⁺_into_these_in_ωB97M-V_eV": 5.29}, {"dissociative attachment": "e⁻ + BMe3(PMe3) → BMe2(PMe3)⁻ + CH3", "eV": {"ωB97M-V": 4.0, "PBE0-D3(BJ)": 3.86, "r²SCAN-D4": 3.61, "B2GP-PLYP-D3(BJ)": 3.86, "CCSD(T)": 3.8}, "agreement": "They agree on its sign, and span 0.39 eV (10% of ωB97M-V's).", "of_which_eV": {"zero-point": -0.34, "spin–orbit": 0.0}}, {"dissociative attachment": "e⁻ + BMe3(PMe3) → BMe2(PMe3) + CH3⁻", "eV": {"ωB97M-V": 3.63, "PBE0-D3(BJ)": 3.55, "r²SCAN-D4": 3.36, "B2GP-PLYP-D3(BJ)": 3.6, "CCSD(T)": 3.58}, "agreement": "They agree on its sign, and span 0.27 eV (7% of ωB97M-V's).", "of_which_eV": {"zero-point": -0.28, "spin–orbit": 0.0}}, {"ion pair": "e⁻ + BMe3(PMe3) → BMe2(PMe3)⁺ + CH3⁻ + e⁻", "eV": {"ωB97M-V": 8.33, "PBE0-D3(BJ)": 8.38, "r²SCAN-D4": 8.27, "B2GP-PLYP-D3(BJ)": 8.31, "CCSD(T)": 8.39}, "agreement": "They agree on its sign, and span 0.12 eV (1% of ωB97M-V's).", "of_which_eV": {"zero-point": -0.26, "spin–orbit": 0.0}}]}, {"parts": [{"species": "BMe3", "name": "trimethylborane", "spins": {"BMe3": "singlet", "BMe3⁺": "doublet"}, "in_ωB97M-V_eV": {"adiabatic ionisation energy": 9.79}, "notes": ["No form of BMe3⁻ was found that holds its electron and lies less than 1 eV above BMe3, in ωB97X-D3(BJ) and without zero-point energy."]}, {"species": "PMe3", "name": "trimethylphosphine", "spins": {"PMe3": "singlet", "PMe3⁺": "doublet"}, "in_ωB97M-V_eV": {"adiabatic ionisation energy": 7.79}, "notes": ["No form of PMe3⁻ was found that holds its electron and lies less than 1 eV above PMe3, in ωB97X-D3(BJ) and without zero-point energy."]}], "thresholds": [{"bond dissociation energy at 0 K": "BMe3(PMe3) → BMe3 + PMe3", "eV": {"ωB97M-V": 0.66, "PBE0-D3(BJ)": 0.83, "r²SCAN-D4": 0.75, "B2GP-PLYP-D3(BJ)": 0.72, "CCSD(T)": 0.74}, "agreement": "They agree on its sign, and span 0.17 eV (26% of ωB97M-V's).", "of_which_eV": {"zero-point": -0.13, "spin–orbit": 0.0}}, {"dissociative ionisation": "e⁻ + BMe3(PMe3) → BMe3⁺ + PMe3 + 2 e⁻", "eV": {"ωB97M-V": 10.45, "PBE0-D3(BJ)": 10.44, "r²SCAN-D4": 10.22, "B2GP-PLYP-D3(BJ)": 10.53, "CCSD(T)": 10.69}, "agreement": "They agree on its sign, and span 0.47 eV (4% of ωB97M-V's).", "of_which_eV": {"zero-point": -0.21, "spin–orbit": 0.0}, "dissociation_energy_of_BMe3(PMe3)⁺_into_these_in_ωB97M-V_eV": 2.32}, {"dissociative ionisation": "e⁻ + BMe3(PMe3) → BMe3 + PMe3⁺ + 2 e⁻", "eV": {"ωB97M-V": 8.46, "PBE0-D3(BJ)": 8.41, "r²SCAN-D4": 8.26, "B2GP-PLYP-D3(BJ)": 8.4, "CCSD(T)": 8.58}, "agreement": "They agree on its sign, and span 0.32 eV (4% of ωB97M-V's).", "of_which_eV": {"zero-point": -0.14, "spin–orbit": 0.0}, "dissociation_energy_of_BMe3(PMe3)⁺_into_these_in_ωB97M-V_eV": 0.32}]}], "notes": ["In ωB97M-V the lowest dissociative ionisation here is e⁻ + BMe3(PMe3) → BMe2(PMe3)⁺ + CH3 + 2 e⁻, at 8.38 eV. It's the lowest in the other methods too.", "In ωB97M-V the lowest dissociative attachment here is e⁻ + BMe3(PMe3) → BMe2(PMe3) + CH3⁻, at 3.63 eV. It's the lowest in the other methods too."]}, "structures": [{"species": "BMe3(PMe3)", "spin": "singlet", "in_ωB97X-D3(BJ)": {"parts": [{"part": "B", "count": 1, "Hirshfeld_charge_e": -0.03}, {"part": "Me", "count": 3, "distances_Å": {"B–C": 1.631}, "Hirshfeld_charge_e": -0.14}, {"part": "PMe3", "count": 1, "distances_Å": {"B–P": 1.959}, "Hirshfeld_charge_e": 0.44}], "angles_degrees": {"C–B–C": [113], "C–B–P": [106]}, "zero_point_energy_eV": 6.295, "atoms_Å": "B 0.000 0.000 0.000; C -0.077 1.516 0.596; H 0.756 1.778 1.274; H -0.129 2.303 -0.179; H -1.000 1.614 1.194; C -1.203 -0.328 -1.051; H -1.144 -1.335 -1.504; H -2.165 -0.293 -0.509; H -1.291 0.400 -1.878; C 0.147 -1.131 1.166; H 0.987 -0.954 1.862; H 0.249 -2.163 0.783; H -0.769 -1.123 1.783; C 1.729 1.097 -2.412; P 1.658 -0.084 -1.040; C 3.153 0.251 -0.073; C 1.965 -1.695 -1.810; H 1.624 2.116 -2.014; H 2.674 1.017 -2.969; H 0.887 0.907 -3.093; H 3.077 1.254 0.370; H 4.059 0.194 -0.694; H 3.223 -0.481 0.744; H 2.014 -2.464 -1.025; H 2.904 -1.699 -2.383; H 1.127 -1.939 -2.478"}}, {"species": "BMe3(PMe3)⁺", "spin": "doublet", "⟨S²⟩_in_ωB97M-V": 0.75, "starts_relaxed": {"by the learned potential": 24, "by DFT": 3}, "in_ωB97X-D3(BJ)": {"parts": [{"part": "B", "count": 1, "Hirshfeld_charge_e": 0.08, "Hirshfeld_spin": 0.15}, {"part": "Me", "count": 1, "distances_Å": {"B–C": 2.098}, "Hirshfeld_charge_e": 0.26, "Hirshfeld_spin": 0.68}, {"part": "Me", "count": 2, "distances_Å": {"B–C": 1.577}, "Hirshfeld_charge_e": -0.01, "Hirshfeld_spin": 0.06}, {"part": "PMe3", "count": 1, "distances_Å": {"B–P": 1.961}, "Hirshfeld_charge_e": 0.68, "Hirshfeld_spin": 0.05}], "angles_degrees": {"C–B–C": [100, 101, 122], "C–B–P": [100, 114]}, "zero_point_energy_eV": 6.224, "atoms_Å": "B 0.000 0.000 0.000; C -0.167 1.954 0.745; H 0.751 2.034 1.334; H -0.239 2.534 -0.179; H -1.095 1.802 1.302; C -1.278 -0.060 -0.923; H -1.294 -1.065 -1.390; H -2.212 0.016 -0.345; H -1.316 0.671 -1.744; C 0.112 -0.816 1.345; H 0.949 -0.544 2.005; H 0.258 -1.880 1.071; H -0.819 -0.783 1.931; C 1.672 1.409 -2.280; P 1.690 0.163 -0.981; C 3.117 0.487 0.066; C 1.970 -1.429 -1.780; H 1.586 2.414 -1.846; H 2.605 1.354 -2.861; H 0.821 1.232 -2.953; H 3.027 1.473 0.543; H 4.035 0.469 -0.539; H 3.187 -0.284 0.846; H 2.020 -2.221 -1.019; H 2.915 -1.407 -2.342; H 1.143 -1.647 -2.470"}}], "run_times": ["ωB97X-D3(BJ) relaxations of a neutral species, with its vibrations, and its single points in four functionals and with spin–orbit coupling, and its ions at that structure, its Hartree–Fock orbitals and its dipole in small fields, in PySCF, 2 runs (22 to 26 atoms): 790 to 1,070 s each on 8 vCPUs (AMD EPYC).", "CCSD(T) in a quadruple-zeta basis, in PySCF, 3 runs (26 atoms): 2,071 to 8,745 s each on 32 vCPUs (AMD EPYC).", "search over the ions' shapes, conformers and spins, with the learned potential OrbMol-v2, 5 runs (4 to 26 atoms): 24 to 150 s each on 4 vCPUs (AMD EPYC).", "ωB97X-D3(BJ) relaxations of a cation, with its vibrations, and its single points in four functionals and with spin–orbit coupling, in PySCF, 2 runs (22 to 26 atoms): 838 to 1,570 s each on 8 vCPUs (AMD EPYC).", "ωB97X-D3(BJ) relaxations of an anion, in PySCF (26 atoms): 277 s on 8 vCPUs (Intel Xeon).", "search over shapes, conformers and spins, with the learned potential OrbMol-v2 (22 atoms): 55 s on 4 vCPUs (AMD EPYC).", "CCSD(T) in a quadruple-zeta basis, in PySCF, 5 runs (22 atoms): 699 to 8,675 s each on 16 vCPUs (AMD EPYC).", "ωB97X-D3(BJ) relaxations of an anion, with its vibrations, and its single points in four functionals and with spin–orbit coupling, in PySCF (22 atoms): 1,209 s on 8 vCPUs (AMD EPYC).", "ωB97X-D3(BJ) relaxations of a neutral species, with its vibrations, and its single points in four functionals and with spin–orbit coupling, and its ions at that structure, its Hartree–Fock orbitals and its dipole in small fields, in PySCF, 3 runs (4 to 13 atoms): 35 to 248 s each on 4 vCPUs (AMD EPYC).", "CCSD(T) in a quadruple-zeta basis, in PySCF, 3 runs (4 atoms): 9 to 14 s each on 4 vCPUs (AMD EPYC).", "ωB97X-D3(BJ) relaxations of a cation, with its vibrations, and its single points in four functionals and with spin–orbit coupling, in PySCF, 3 runs (4 to 13 atoms): 17 to 470 s each on 4 vCPUs (AMD EPYC).", "ωB97X-D3(BJ) relaxations of an anion, with its vibrations, and its single points in four functionals and with spin–orbit coupling, in PySCF (4 atoms): 29 s on 4 vCPUs (AMD EPYC).", "CCSD(T) in a quadruple-zeta basis, in PySCF, 4 runs (13 atoms): 133 to 280 s each on 8 vCPUs (AMD EPYC).", "ωB97X-D3(BJ) relaxations of an anion, in PySCF, 2 runs (13 atoms): 48 to 143 s each on 4 vCPUs (AMD EPYC)."]}